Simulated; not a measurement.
{"formula": "Na3Tl2AcO6", "space_group": "C2/m", "property": "refractive index and optical absorption", "method": {"name": "r²SCAN by independent particles, moved to HSE06's gap, without excitons, local fields, phonons or spin–orbit coupling", "program": "dft", "known_error": "In our tests on 54 crystals with direct gaps over 1.2 eV, it missed the refractive index measured below the gap by 3% on average, while Abbe numbers were about a quarter too high, and absorption near the edge was often only half the measured."}, "notes": ["If p, d or f levels of Tl form a band edge, spin–orbit coupling mixes them, which can brighten a weak or forbidden transition, though not one that parity forbids, and can shrink the spread between polarisations.", "The onsets share the error of HSE06's gap. In our tests on 150 semiconductors to which it gave 1 to 4 eV, HSE06 missed the measured gap by 0.3 eV on average, and was up to about 1 eV too narrow in ionic ones.", "The remaining notes are on the crystal's structure and ground state.", "With spin–orbit coupling a gap in r²SCAN is usually too narrow, so it needn't be nearer the real one than the gap without."], "structure": {"cell": {"a": 15.124, "b": 3.52, "c": 6.874, "beta": 102.91}, "sites": [["Na", "2a", 0, 0, 0], ["Na", "4i", 0.3246, 0, 0.6731], ["Tl", "4i", 0.3313, 0, 0.1592], ["Ac", "2c", 0, 0, 0.5], ["O", "4i", 0.1688, 0, 0.6097], ["O", "4i", 0.1756, 0, 0.0677], ["O", "4i", 0.4898, 0, 0.2414]], "relaxed_in": "r²SCAN", "starting_structure": "a calculated one from the Alexandria database"}, "values": {"refractive_index_at_long_wavelengths": 2.08, "electronic_permittivity": 4.34, "refractive_index_at_589_nm": 2.23, "refractive_index_at_589_nm_by_polarisation": {"at 31° from c": 2.14, "along b": 2.26, "at 44° from a": 2.28}, "birefringence_at_long_wavelengths": 0.112, "birefringence_at_589_nm": 0.136, "abbe_number": null, "onset_of_direct_absorption_at_1_per_μm_eV": 2.42, "onset_above_band_gap_eV": 0.6, "onset_of_direct_absorption_at_10_per_μm_eV": 3.25, "direct_absorption_at_589_nm_per_μm": 0, "efficiency_of_an_ideal_solar_cell_0.5_μm_thick_by_direct_absorption_percent": 11.3}, "ground_state": {"method": "r²SCAN", "program": "dft", "energy_above_hull_meV_per_atom": 68, "magnetic_order": "none"}, "notes_on_the_results": {"notes": ["Every transition is moved up by 0.77 eV, which makes the least direct gap 2.13 eV, as in HSE06. The band gap in HSE06 is 1.82 eV, and without phonons nothing is absorbed between the two.", "The transition across r²SCAN's least direct gap, at Γ, is forbidden or nearly so: its Kane energy 2|p|²/m is under 0.01 eV. The first transition at that point whose mean Kane energy is 1 eV or more lies 0.49 eV higher.", "Some polarisation reaches 1 per μm at 2.22 eV, and at 2.62 eV all of them do, a spread of 0.40 eV. The first polarisation lies at 48° from a and the last at 32° from a, 79° apart.", "Up to 9 eV, the mean ε₂, smoothed by 0.1 eV, has peaks of 3.0 at 4.3 eV, 4.7 at 7.1 eV and 4.0 at 7.8 eV.", "The mean index rises by 0.1512 from 656 to 486 nm, for an Abbe number of 8.1, which doesn't count, since the crystal absorbs at or near those wavelengths.", "Sunlight (AM1.5G) offers 19.2 mA/cm² above the band gap of 1.82 eV, of which a film 500 nm thick on a mirror, with no reflection at its front, absorbs 8.2 by direct transitions. With only the radiative loss of a perfect absorber with that gap, a film's efficiency would be 11.3%. With so indirect a gap a real film also absorbs with a phonon's help, as silicon does, and could be far more efficient.", "Spin–orbit coupling, which is left out, narrows the band gap by 0.14 eV, but hardly changes the least direct one. The absorption at 589 nm could then be much stronger.", "The remaining notes are on the crystal's structure and ground state.", "At its size, the gap in r²SCAN is typically 20 to 40% too narrow, by our tests, and can be under half the real one."]}, "run_times": {"this_property": ["HSE06 single point with band energies (12 atoms, 96 k-points, bands at 6 k-points): 50 s on 16 vCPUs (Intel Xeon).", "r²SCAN single point with independent-particle optics, 2 runs (12 atoms, 200 k-points): 37 s (1 k-point for the optics, 29 empty bands) and 12 min (50 empty bands, k·p interpolation between the k-points) on 4 vCPUs (Intel Xeon).", "Together these used 65 vCPU-minutes."]}}